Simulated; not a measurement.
{"material": "amorphous Zr₈₈Si₁₂ oxide", "family": "amorphous high-κ oxides", "design": {"base": "Zr", "second": "Si", "second_percent": 12, "third": null, "third_percent": 0, "fourth": null, "fourth_percent": 0, "nitrogen": 0}, "nominal_atomic_percent": {"O": 66.67, "Si": 4.0, "Zr": 29.33}, "method": "One cell of this glass, which learned potentials quenched from the melt and DFT then relaxed. One cell's values scatter about the glass's. Springs kept the hot anions from pairing. So fast a quench leaves more disorder than a real glass has, and the composition may really crystallise or unmix. VASP then calculated the cells in r²SCAN+rVV10 at one k-point, without spin. A cell counts as relaxed if no force is over 0.15 eV/Å. A learned potential proposes how the ions follow a strain or a field, and directions in which it slides are pinned. That can leave one cell's modulus a fifth too high. The moduli are Voigt's averages, an upper bound. Neighbours are counted within 1.32 times the cation's usual distance to its three nearest anions, and their means are over the cations. The mean bond length averages each kind of bond's median. The formation energy is from the elements' crystals and molecules, whose runs had their own cutoff and k-meshes, with no correction. The electrons' responses are plain r²SCAN's. The spectrum is of independent electrons on a finer mesh, with the empty bands raised by HSE06's shift. Tauc's line is fitted where α is 30,000 to 200,000 per cm, and no gap is given where it ends well below the cells' lowest transitions. The index is at 633 nm, from ε∞ in a finite field, with that spectrum's dispersion.", "check_against_measurements": {"summary": "Against measurements on dense films and bulk glasses of oxides and oxynitrides, this method's mean error, and its root-mean-square error in a change, were: density 1% low and 5% (45 cases); Young's modulus 18% low and 21% (29 cases); index 1% high and 3% (34 cases); dielectric constant κ 3% low and 37% (76 cases); Tauc gap 13% low and 23% (31 cases, and 1 with no value). Over amorphous materials of all sorts, they were 1% high and 2% for 50 bond lengths, and 1% high and 13% for 53 coordination numbers. No formation energy or thermal conductivity was compared.", "properties": {"density": {"bar": "met", "least_change_taken_as_resolved": "12%"}, "Young's modulus": {"bar": "missed, with an error in a change of 21% (23% among films), against a bar of 11% and 64% for predicting no change", "least_change_taken_as_resolved": "26%"}, "refractive index": {"bar": "missed, with an error in a change of 4.1% among films, against a bar of 3.5% and 19% for predicting no change", "least_change_taken_as_resolved": "7%"}, "dielectric constant κ": {"bar": "missed, with an error in a change of 37% (45% among films), against a bar of 15% and 90% for predicting no change", "least_change_taken_as_resolved": "57%"}, "Tauc gap": {"bar": "missed, with an error in a change of 23%, against a bar of 9% and 39% for predicting no change", "least_change_taken_as_resolved": "26%"}, "mean bond length": {"bar": "missed, with an error in a change of 2.7% among films, against a bar of 2% and 22% for predicting no change", "least_change_taken_as_resolved": "4%"}, "mean coordination number": {"bar": "missed, with an error in a change of 13% (15% among films), against a bar of 10% and 69% for predicting no change", "least_change_taken_as_resolved": "17%"}}}, "known_limit": "In the comparison with measurements, five of nine films with much La or Zr had a calculated κ of 1.6 to 1.8 times the measured one, though two of LaLuO₃ had a third too little. So a rise in κ that comes from adding either may not be real.", "atoms_in_the_cell": {"O": 66, "Si": 4, "Zr": 29}, "density_g_per_cm3": 5.192, "youngs_modulus_gpa": 136.777, "mean_coordination": 6.182, "mean_bond_length_angstrom": 2.094, "formation_energy_ev_per_atom": -3.575, "bulk_modulus_gpa": 120.929, "shear_modulus_gpa": 52.145, "failures": [], "structure_from_the_learned_potential": {"cubic_cell_side_angstrom": 10.703, "positions_angstrom": {"O": [[5.552, 9.287, 6.379], [0.686, 4.375, 8.467], [7.468, 0.288, 0.196], [2.784, 8.274, 0.388], [6.342, 2.972, 10.517], [4.018, 10.397, 10.526], [5.799, 0.632, 2.285], [3.272, 9.88, 3.919], [6.271, 9.187, 3.702], [0.918, 8.997, 8.648], [4.058, 5.392, 6.835], [2.788, 4.611, 0.83], [8.819, 1.692, 6.886], [4.512, 6.614, 1.039], [9.133, 5.401, 3.791], [6.988, 6.619, 6.894], [3.929, 0.716, 6.109], [9.337, 2.62, 4.134], [4.413, 4.427, 9.403], [7.83, 3.869, 1.977], [6.927, 6.266, 2.656], [5.307, 6.633, 4.873], [1.07, 6.282, 0.042], [5.482, 7.042, 8.901], [0.42, 5.864, 5.534], [5.941, 9.567, 9.031], [7.555, 4.259, 8.498], [9.489, 5.443, 10.112], [4.465, 4.722, 2.918], [2.837, 4.121, 4.96], [1.38, 4.876, 2.767], [9.099, 2.544, 9.566], [2.901, 7.708, 6.038], [4.204, 2.588, 1.191], [6.765, 0.782, 5.0], [2.56, 0.484, 8.554], [0.548, 9.806, 3.064], [5.834, 3.236, 6.328], [0.908, 0.717, 5.539], [0.776, 7.467, 2.716], [6.837, 4.186, 4.284], [3.417, 8.695, 8.196], [2.806, 2.894, 7.419], [0.164, 8.759, 0.461], [8.452, 9.605, 7.326], [1.272, 2.369, 3.576], [3.288, 7.348, 3.271], [0.884, 8.971, 6.246], [1.995, 2.658, 9.972], [5.3, 1.444, 8.77], [9.711, 0.005, 9.284], [9.446, 6.671, 7.827], [1.515, 6.749, 7.98], [3.913, 2.054, 3.942], [9.287, 10.553, 5.091], [0.666, 3.407, 6.043], [6.056, 8.689, 1.154], [0.462, 1.694, 7.984], [8.794, 4.27, 6.189], [0.994, 0.598, 0.617], [9.12, 0.643, 2.141], [8.951, 8.655, 2.206], [8.481, 7.92, 4.93], [10.298, 3.169, 0.918], [8.484, 7.962, 9.827], [6.784, 5.514, 10.657]], "Si": [[1.92, 8.238, 7.379], [10.553, 8.662, 2.071], [7.712, 4.954, 3.134], [1.976, 2.011, 8.528]], "Zr": [[5.374, 7.395, 2.91], [4.893, 0.289, 4.201], [7.517, 9.491, 5.516], [7.497, 6.33, 8.867], [0.094, 4.222, 4.212], [5.006, 4.558, 0.565], [7.432, 9.974, 2.053], [7.702, 2.571, 5.392], [2.419, 2.055, 5.49], [9.717, 3.308, 7.744], [2.389, 6.516, 1.62], [5.357, 1.196, 0.36], [0.895, 4.248, 10.535], [9.017, 6.332, 5.905], [10.551, 7.262, 9.51], [2.927, 3.42, 2.649], [4.877, 4.651, 5.018], [9.847, 1.189, 0.283], [4.938, 7.299, 6.875], [8.239, 4.001, 0.046], [1.909, 9.926, 10.278], [10.296, 10.673, 7.026], [10.433, 0.895, 3.772], [7.928, 9.758, 9.279], [5.672, 3.38, 8.371], [1.897, 5.004, 6.834], [4.472, 10.531, 7.849], [1.943, 8.524, 4.308], [4.739, 8.305, 10.372]]}}, "structure_relaxed_by_dft": {"cubic_cell_side_angstrom": 10.685, "positions_angstrom": {"O": [[5.583, 9.252, 6.421], [0.731, 4.376, 8.453], [7.512, 0.346, 0.224], [2.747, 8.215, 0.306], [6.289, 2.99, 10.427], [3.942, 10.38, 10.599], [5.767, 0.623, 2.262], [3.27, 9.822, 3.952], [6.266, 9.17, 3.723], [0.905, 9.001, 8.614], [4.181, 5.275, 6.889], [2.779, 4.6, 0.818], [8.836, 1.688, 6.878], [4.517, 6.626, 1.04], [9.125, 5.367, 3.731], [6.988, 6.569, 6.828], [3.938, 0.721, 6.08], [9.342, 2.606, 4.116], [4.376, 4.557, 9.438], [7.686, 3.852, 1.922], [6.914, 6.272, 2.654], [5.275, 6.606, 4.854], [0.995, 6.243, 0.084], [5.542, 7.147, 8.858], [0.429, 5.877, 5.502], [5.907, 9.708, 9.114], [7.468, 4.249, 8.449], [9.449, 5.408, 10.01], [4.469, 4.707, 2.889], [2.838, 4.147, 4.96], [1.37, 4.838, 2.735], [9.125, 2.556, 9.524], [2.854, 7.496, 6.052], [4.2, 2.568, 1.171], [6.768, 0.758, 4.98], [2.544, 0.467, 8.556], [0.535, 9.744, 3.086], [5.833, 3.176, 6.273], [0.936, 0.73, 5.563], [0.762, 7.416, 2.705], [6.854, 4.183, 4.28], [3.421, 8.686, 8.115], [2.84, 2.899, 7.436], [0.164, 8.742, 0.464], [8.457, 9.588, 7.344], [1.293, 2.349, 3.58], [3.273, 7.307, 3.256], [0.952, 8.964, 6.222], [1.969, 2.624, 9.994], [5.14, 1.525, 8.74], [9.726, 0.007, 9.312], [9.436, 6.674, 7.778], [1.493, 6.737, 8.023], [3.932, 2.082, 3.943], [9.303, 10.529, 5.111], [0.696, 3.427, 6.043], [6.052, 8.702, 1.163], [0.481, 1.703, 7.968], [8.807, 4.251, 6.161], [0.955, 0.6, 0.706], [9.099, 0.622, 2.202], [8.912, 8.609, 2.186], [8.527, 7.933, 4.903], [10.211, 3.177, 0.955], [8.478, 7.957, 9.791], [6.79, 5.54, 10.624]], "Si": [[1.924, 8.203, 7.381], [10.517, 8.618, 2.071], [7.688, 4.937, 3.093], [1.987, 2.009, 8.531]], "Zr": [[5.358, 7.395, 2.907], [4.885, 0.284, 4.165], [7.532, 9.48, 5.524], [7.497, 6.314, 8.823], [0.102, 4.207, 4.192], [5.024, 4.559, 0.595], [7.428, 9.981, 2.082], [7.701, 2.554, 5.394], [2.434, 2.067, 5.489], [9.736, 3.317, 7.722], [2.382, 6.495, 1.587], [5.35, 1.19, 0.313], [0.862, 4.221, 10.533], [9.0, 6.314, 5.863], [10.526, 7.244, 9.481], [2.926, 3.399, 2.624], [4.897, 4.604, 4.989], [9.794, 1.202, 0.327], [4.944, 7.265, 6.846], [8.182, 3.985, 10.681], [1.867, 9.936, 10.297], [10.321, 10.641, 7.054], [10.447, 0.876, 3.789], [7.925, 9.762, 9.281], [5.515, 3.464, 8.295], [1.93, 5.043, 6.807], [4.46, 10.534, 7.816], [1.922, 8.443, 4.302], [4.73, 8.321, 10.371]]}}, "run_times": ["melt and quench on the learned potential PET-MAD-S 1.6 (with VASP's single points, to correct its pressure), 6 runs (99 atoms): 5,197 to 5,425 s each on 4 vCPUs (AMD EPYC).", "r²SCAN+rVV10 relaxation in VASP, 6 runs (99 atoms): 520 to 819 s each on 16 vCPUs (AMD EPYC, Intel Xeon).", "r²SCAN response to a field in VASP, 4 runs (99 atoms): 1,145 to 1,994 s each on 16 vCPUs (AMD EPYC, Intel Xeon).", "r²SCAN+rVV10 force constants in VASP, 4 runs (99 atoms): 481 to 599 s each on 16 vCPUs (AMD EPYC, Intel Xeon).", "r²SCAN+rVV10 elastic constants in VASP, 6 runs (99 atoms): 907 to 1,068 s each on 16 vCPUs (AMD EPYC, Intel Xeon).", "HSE06 levels in VASP, 4 runs (99 atoms): 164 to 330 s each on 16 vCPUs (AMD EPYC, Intel Xeon).", "r²SCAN optical spectrum in VASP, 4 runs (99 atoms): 548 to 1,098 s each on 16 vCPUs (AMD EPYC, Intel Xeon)."]}